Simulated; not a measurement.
{"formula": "BiIn2AlS6", "space_group": "C2/c", "property": "band gap", "method": {"name": "HSE06, without phonons or spin–orbit coupling, but for the values that name the coupling", "program": "dft", "known_error": "In our tests on 56 compounds of Tl, Pb or Bi, HSE06 without spin–orbit coupling missed the measured gap by 0.5 eV on average, and was usually too wide."}, "notes": ["HSE06's band edges were sought on its k-mesh, at points where the ground state's bands lie at or near their edges, and where its own levels pointed to a narrower gap. So a place that symmetry doesn't fix is usually taken from those bands, and is only rough.", "The change that spin–orbit coupling makes to the gap is from HSE06 made self-consistent with it.", "In our tests on 16 gaps under 4 eV, HSE06 with the coupling was 0.2 eV narrower than measured on average, and it can be 1 eV narrower in an ionic crystal.", "Coordinates of k are in the reciprocal axes of the conventional cell."], "values": {"band_gap_eV": 2.15, "gap_type": "indirect", "valence_top_at": "near k = (1, 0, −0.4)", "conduction_bottom_at": "Γ", "least_direct_gap_eV": 2.36, "least_direct_gap_at": "Γ", "band_gap_with_spin_orbit_eV": 1.86, "least_direct_gap_with_spin_orbit_eV": 2.06}, "structure": {"cell": {"a": 11.967, "b": 13.047, "c": 6.923, "beta": 112.37}, "sites": [["Bi", "4e", 0, 0.0997, 0.25], ["In", "8f", 0.1203, 0.4139, 0.1543], ["Al", "4e", 0, 0.8246, 0.25], ["S", "8f", 0.1269, 0.2312, 0.0651], ["S", "8f", 0.1204, 0.4116, 0.5161], ["S", "8f", 0.1297, 0.0676, 0.6777]], "relaxed_in": "r²SCAN+rVV10", "starting_structure": "a calculated one from the Alexandria database"}, "ground_state": {"method": "r²SCAN+rVV10", "program": "dft", "energy_above_hull_meV_per_atom": 86, "band_gap_eV": 1.65, "band_gap_with_spin_orbit_eV": 1.41, "magnetic_order": "none"}, "run_times": {"this_property": ["HSE06 single point with band energies (20 atoms, 24 k-points, bands at 4 k-points): 25 s on 32 vCPUs (AMD EPYC).", "HSE06 single point with band energies (20 atoms, 12 k-points, bands at 2 k-points): 26 s on 16 vCPUs (AMD EPYC).", "HSE06+SOC single point with band energies (20 atoms, 12 k-points, bands at 2 k-points): 72 s on 32 vCPUs (AMD EPYC).", "Together these used 59 vCPU-minutes."]}}